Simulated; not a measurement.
{"material": "MoIr on c-BN(110)", "family": "contacts to nitride semiconductors", "design": {"semiconductor": "c-BN", "face": "(110)", "contact": "MoIr"}, "name": "MoIr on c-BN(110)", "semiconductor": "c-BN", "semiconductor_face": "(110)", "contact": "MoIr", "contact_structure": "relaxed from COD 1523679", "contact_space_group": "Pmma", "spin": "none, so any magnetic order is left out", "terminating_element": null, "segregated_element": null, "method": "Periodic cells of alternating semiconductor and contact, each with two interfaces and its own orientation of the contact, which takes the strain. The learned potential PET-MAD chose each cell's endings and arrangement. Our DFT code then relaxed all but the semiconductor's middle in r²SCAN (PAW, 480 eV). A barrier joins r²SCAN's Fermi level to the bulk's HSE06 band edges through the electrostatic potential in that middle, with spin–orbit coupling in the valence edge. It and the interface energy are means of the cell's two interfaces. The interface energy is against the bulk semiconductor and the strained contact, whose strain energy is the learned potential's, at the chemical potentials given, which are in the middle of any range that is left free, and against the pure element for any added atoms. That with no reservoir has each cell at the potentials that favour it least, of those that the two crystals allow. A relaxation has settled once its forces are under 0.12 eV/Å and the next step promises under 0.03 eV, or once they are under 0.35 eV/Å and two steps have gained under 0.03 eV.", "check_against_measurements": {"summary": "This method failed its comparison with measurements on such contacts. Against published electron barriers of 13 contacts on GaN and AlN, it was 1.16 eV off (root mean square), though studies of n-type and p-type layers differ by more than that among themselves. Within one study, the difference between two contacts was 1.00 eV off, which is worse than the 0.42 eV of predicting none. AlGaN₂, BN, most compounds and interface energies are unchecked. That comparison came before the search was made to favour stoichiometric faces, and a rerun of most of its cases was still worse than predicting none. The calculated gaps of GaN and AlN are 3.15 and 5.61 eV, against a measured 3.43 (Liu et al., MRS Proceedings) and 6.02 (Physical Review B 82, 075208, 2010). So these values are this method's, and aren't known to be a real contact's.", "properties": {}}, "notes": ["every interface is clean and at 0 K; the search lets the outer 3 to 4 Å of each crystal mix, which for a reactive metal can take up most or all of the contact, as that may be only 11 Å thick", "the search is short and can miss the lowest arrangement, and the barriers have no image lowering or band bending", "the k-mesh is shifted to leave out the zone's centre, so states at a band's very edge aren't sampled; a negative barrier means that the Fermi level lies in the band, and its size is rough", "VASP supplied the band edges' small steps from the k-mesh to the true extrema, and the spin–orbit shift", "in choosing the cells, any more or less N than a stoichiometric face has was priced at whichever end of the semiconductor's range of chemical potentials favours it least"], "electron_barrier_eV": 3.14, "hole_barrier_eV": 2.64, "hse06_band_gap_eV": 5.78, "interface_energy_J_per_m2": 4.02, "interface_energy_with_no_reservoir_J_per_m2": 4.02, "values_are": "means over the cells", "cells_without_a_result": 0, "barrier_standard_error_eV": 0.19, "barrier_standard_error_is": "from the 0.27 eV by which such a contact's cells usually scatter", "chemical_potentials_against_the_elements_eV": {"B": -1.32, "N": -1.32, "Mo": -0.34, "Ir": -0.34}, "cells": [{"contact_face": "(100)", "contact_strains_percent": [6.1, -1.8], "area_angstrom2": 55.4, "formula": "B96Ir32Mo32N96", "electron_barrier_eV": 3.23, "hole_barrier_eV": 2.55, "interface_energy_J_per_m2": 3.76, "k_mesh": [6, 4, 1], "largest_force_eV_per_angstrom": 0.139, "relaxation_settled": true, "thickest_mixed_layer_angstrom": 0.0, "contact_atoms": 64, "contact_atoms_over_3.6_angstrom_from_the_semiconductors": 48, "structure_from_the_learned_potential": {"lattice_angstrom": [[5.11, 0.0, 0.0], [0.0, 10.84, 0.0], [2.348, 2.737, 38.343]], "species": ["Ir", "Ir", "Mo", "Ir", "Mo", "Mo", "Ir", "Mo", "Mo", "Ir", "Mo", "Mo", "Ir", "Ir", "Mo", "Ir", "N", "N", "B", "B", "B", "N", "B", "N", "N", "N", "B", "B", "N", "N", "B", "B", "N", "B", "B", "N", "N", "B", "N", "B", "N", "B", "N", "B", "N", "N", "B", "B", "N", "N", "B", "B", "B", "N", "N", "B", "B", "B", "N", "B", "B", "N", "N", "N", "B", "B", "B", "N", "B", "N", "N", "B", "B", "N", "N", "N", "N", "N", "N", "N", "N", "N", "B", "B", "B", "B", "B", "B", "N", "N", "N", "N", "N", "N", "B", "B", "B", "B", "B", "B", "N", "N", "N", "N", "N", "N", "B", "B", "B", "B", "B", "B", "N", "N", "N", "N", "N", "N", "B", "B", "B", "B", "B", "B", "N", "N", "N", "N", "N", "N", "B", "B", "B", "B", "B", "B", "N", "N", "N", "N", "N", "N", "B", "B", "B", "B", "B", "B", "N", "N", "B", "B", "N", "B", "N", "B", "N", "B", "B", "N", "N", "N", "N", "N", "B", "B", "B", "B", "N", "B", "N", "B", "B", "B", "N", "B", "B", "N", "N", "B", "N", "B", "N", "N", "B", "N", "N", "N", "B", "N", "B", "B", "B", "B", "N", "N", "N", "B", "B", "N", "N", "B", "N", "B", "B", "B", "N", "N", "Ir", "Mo", "Ir", "Ir", "Mo", "Mo", "Ir", "Mo", "Ir", "Mo", "Mo", "Mo", "Ir", "Mo", "Ir", "Ir", "Mo", "Mo", "Mo", "Mo", "Ir", "Ir", "Ir", "Ir", "Mo", "Mo", "Mo", "Mo", "Ir", "Ir", "Ir", "Ir", "Mo", "Mo", "Mo", "Mo", "Ir", "Ir", "Ir", "Ir", "Mo", "Mo", "Mo", "Mo", "Ir", "Ir", "Ir", "Ir"], "cartesian_positions_angstrom": [[4.181, 5.041, -13.711], [4.142, 7.748, -13.691], [1.634, 9.088, -13.67], [4.238, 10.47, -13.669], [1.637, 6.412, -13.658], [1.588, 0.97, -13.637], [4.225, 2.32, -13.636], [1.614, 3.677, -13.624], [5.048, 6.405, -11.622], [2.533, 10.435, -11.592], [5.056, 9.132, -11.594], [5.073, 3.667, -11.571], [2.507, 2.34, -11.534], [2.39, 5.028, -11.518], [5.031, 0.962, -11.359], [2.49, 7.762, -11.245], [5.103, 2.616, -9.592], [5.106, 9.881, -9.565], [1.298, 5.5, -9.544], [3.832, 5.512, -9.54], [1.325, 9.054, -9.529], [2.565, 6.354, -9.514], [3.784, 9.074, -9.511], [2.549, 9.93, -9.493], [0.008, 6.296, -9.513], [2.547, 2.605, -9.469], [3.812, 1.829, -9.46], [1.283, 1.831, -9.468], [3.825, 4.496, -8.355], [1.28, 4.496, -8.344], [2.552, 3.62, -8.325], [5.108, 3.619, -8.323], [3.823, 8.114, -8.294], [5.107, 10.814, -8.298], [-0.001, 7.238, -8.295], [3.831, 0.857, -8.285], [1.27, 0.857, -8.294], [2.551, -0.009, -8.278], [1.282, 8.109, -8.287], [2.557, 7.239, -8.267], [5.11, 2.713, -7.039], [1.276, 5.418, -7.024], [2.554, 2.711, -7.029], [3.83, 5.417, -7.024], [2.553, 6.318, -7.021], [5.106, 6.315, -7.024], [1.278, 1.806, -7.013], [3.833, 1.807, -7.008], [5.11, 9.918, -7.019], [2.552, 9.927, -7.006], [3.832, 9.026, -7.005], [1.279, 9.025, -7.003], [5.111, 3.613, -5.75], [1.279, 4.512, -5.754], [3.83, 4.509, -5.755], [2.557, -0.008, -5.739], [2.554, 3.608, -5.747], [5.112, -0.006, -5.745], [3.834, 0.898, -5.745], [5.11, 7.213, -5.74], [2.556, 7.213, -5.736], [1.278, 0.896, -5.751], [1.278, 8.115, -5.739], [3.832, 8.116, -5.74], [3.834, 1.806, -4.468], [1.278, 9.031, -4.466], [3.832, 5.415, -4.468], [5.112, 2.708, -4.474], [1.279, 5.414, -4.466], [2.554, 6.316, -4.466], [0.0, 6.314, -4.468], [1.278, 1.802, -4.472], [3.833, 9.03, -4.466], [2.556, 9.933, -4.466], [5.109, 9.933, -4.472], [2.554, 2.708, -4.472], [3.832, 4.517, -3.194], [3.832, 8.13, -3.194], [3.832, 0.903, -3.194], [1.278, 4.517, -3.194], [1.278, 8.13, -3.194], [1.278, 0.903, -3.194], [0.0, 7.227, -3.194], [0.0, 0.0, -3.194], [0.0, 3.613, -3.194], [2.555, 7.227, -3.194], [2.555, 0.0, -3.194], [2.555, 3.613, -3.194], [0.0, 6.323, -1.916], [0.0, 9.936, -1.916], [0.0, 2.71, -1.916], [2.555, 6.323, -1.916], [2.555, 9.936, -1.916], [2.555, 2.71, -1.916], [1.278, 9.033, -1.916], [1.278, 1.807, -1.916], [1.278, 5.42, -1.916], [3.832, 9.033, -1.916], [3.832, 1.807, -1.916], [3.832, 5.42, -1.916], [1.278, 8.13, -0.639], [1.278, 0.903, -0.639], [1.278, 4.517, -0.639], [3.832, 8.13, -0.639], [3.832, 0.903, -0.639], [3.832, 4.517, -0.639], [2.555, 0.0, -0.639], [2.555, 3.613, -0.639], [2.555, 7.227, -0.639], [5.11, 0.0, -0.639], [5.11, 3.613, -0.639], [5.11, 7.227, -0.639], [2.555, 9.936, 0.639], [2.555, 2.71, 0.639], [2.555, 6.323, 0.639], [0.0, 9.936, 0.639], [0.0, 2.71, 0.639], [0.0, 6.323, 0.639], [3.832, 1.807, 0.639], [3.832, 5.42, 0.639], [3.832, 9.033, 0.639], [1.278, 1.807, 0.639], [1.278, 5.42, 0.639], [1.278, 9.033, 0.639], [3.832, 0.903, 1.916], [3.832, 4.517, 1.916], [3.832, 8.13, 1.916], [1.278, 0.903, 1.916], [1.278, 4.517, 1.916], [1.278, 8.13, 1.916], [0.0, 3.613, 1.916], [0.0, 7.227, 1.916], [0.0, 0.0, 1.916], [2.555, 3.613, 1.916], [2.555, 7.227, 1.916], [2.555, 0.0, 1.916], [0.0, 2.71, 3.194], [0.0, 6.323, 3.194], [0.0, 9.936, 3.194], [2.555, 2.71, 3.194], [2.555, 6.323, 3.194], [2.555, 9.936, 3.194], [1.278, 5.42, 3.194], [1.278, 9.033, 3.194], [1.278, 1.807, 3.194], [3.832, 5.42, 3.194], [3.832, 9.033, 3.194], [3.832, 1.807, 3.194], [3.833, 4.516, 4.476], [1.276, 0.899, 4.47], [2.556, 7.229, 4.467], [2.557, 3.612, 4.464], [1.278, 4.511, 4.461], [-0.004, 7.231, 4.464], [3.83, 0.896, 4.468], [0.001, 3.612, 4.463], [3.828, 8.133, 4.476], [-0.0, -0.003, 4.468], [2.553, -0.005, 4.468], [1.276, 8.126, 4.47], [2.548, 2.702, 5.741], [2.554, 6.323, 5.742], [-0.006, 6.324, 5.741], [-0.003, 2.702, 5.738], [1.273, 1.797, 5.739], [1.276, 5.413, 5.734], [3.829, 1.797, 5.74], [3.83, 5.419, 5.746], [0.001, 9.932, 5.754], [3.834, 9.032, 5.755], [2.554, 9.932, 5.753], [1.278, 9.029, 5.746], [2.552, 3.618, 7.001], [5.106, 3.618, 6.997], [1.274, 4.512, 7.006], [2.556, 7.228, 7.008], [5.102, 7.227, 7.005], [3.828, 0.899, 7.027], [3.828, 4.51, 7.02], [-0.006, 0.0, 7.021], [1.27, 0.897, 7.019], [2.551, 0.0, 7.02], [1.27, 8.125, 7.025], [3.83, 8.134, 7.043], [1.273, 1.838, 8.262], [2.552, 2.712, 8.288], [-0.006, 2.713, 8.29], [-0.007, 6.292, 8.288], [1.28, 5.427, 8.27], [2.56, 6.289, 8.29], [3.829, 5.4, 8.303], [3.827, 1.829, 8.293], [1.279, 9.048, 8.322], [3.83, 9.053, 8.316], [2.548, 9.928, 8.343], [0.002, 9.928, 8.354], [1.278, 8.034, 9.473], [2.544, 7.265, 9.461], [0.012, 7.26, 9.467], [3.821, 0.891, 9.512], [1.277, 4.528, 9.487], [0.043, 3.668, 9.511], [1.264, 0.954, 9.515], [2.501, 3.652, 9.532], [-0.001, 0.107, 9.54], [2.53, 0.093, 9.545], [3.831, 4.469, 9.57], [3.832, 8.052, 9.585], [1.352, 2.362, 11.252], [3.908, 6.411, 11.353], [1.449, 10.471, 11.514], [1.318, 7.786, 11.543], [3.868, 9.107, 11.569], [3.885, 3.741, 11.598], [1.295, 5.041, 11.589], [3.895, 1.017, 11.621], [4.716, 7.766, 13.637], [2.22, 9.127, 13.621], [2.246, 6.412, 13.635], [2.197, 1.018, 13.653], [4.707, 5.076, 13.669], [2.201, 3.695, 13.669], [4.802, 2.353, 13.694], [4.762, 10.488, 13.708], [3.931, 6.425, 15.913], [3.942, 9.124, 15.904], [3.926, 1.004, 15.879], [3.932, 3.71, 15.887], [1.41, 5.07, 15.859], [1.408, 7.77, 15.85], [1.439, 10.486, 15.881], [1.42, 2.359, 15.902], [2.23, 6.421, 18.062], [2.237, 9.124, 18.062], [2.242, 1.0, 18.08], [2.236, 3.713, 18.073], [4.764, 5.064, 18.068], [4.777, 7.774, 18.074], [4.763, 10.487, 18.066], [4.754, 2.356, 18.073], [3.944, 6.416, 20.273], [3.943, 9.13, 20.257], [3.947, 1.004, 20.274], [3.95, 3.712, 20.283], [1.407, 5.068, 20.271], [1.422, 7.776, 20.28], [1.426, 10.484, 20.267], [1.414, 2.356, 20.272], [2.243, 6.412, 22.44], [2.258, 9.133, 22.463], [2.249, 0.999, 22.451], [2.251, 3.714, 22.428], [4.773, 5.06, 22.491], [4.741, 7.774, 22.458], [4.763, 10.486, 22.442], [4.772, 2.359, 22.486]]}, "structure_relaxed_in_r2scan": {"lattice_angstrom": [[5.11, 0.0, 0.0], [0.0, 10.84, 0.0], [2.349, 2.818, 38.278]], "species": ["Ir", "Ir", "Mo", "Ir", "Mo", "Mo", "Ir", "Mo", "Mo", "Ir", "Mo", "Mo", "Ir", "Ir", "Mo", "Ir", "N", "N", "B", "B", "B", "N", "B", "N", "N", "N", "B", "B", "N", "N", "B", "B", "N", "B", "B", "N", "N", "B", "N", "B", "N", "B", "N", "B", "N", "N", "B", "B", "N", "N", "B", "B", "B", "N", "N", "B", "B", "B", "N", "B", "B", "N", "N", "N", "B", "B", "B", "N", "B", "N", "N", "B", "B", "N", "N", "N", "N", "N", "N", "N", "N", "N", "B", "B", "B", "B", "B", "B", "N", "N", "N", "N", "N", "N", "B", "B", "B", "B", "B", "B", "N", "N", "N", "N", "N", "N", "B", "B", "B", "B", "B", "B", "N", "N", "N", "N", "N", "N", "B", "B", "B", "B", "B", "B", "N", "N", "N", "N", "N", "N", "B", "B", "B", "B", "B", "B", "N", "N", "N", "N", "N", "N", "B", "B", "B", "B", "B", "B", "N", "N", "B", "B", "N", "B", "N", "B", "N", "B", "B", "N", "N", "N", "N", "N", "B", "B", "B", "B", "N", "B", "N", "B", "B", "B", "N", "B", "B", "N", "N", "B", "N", "B", "N", "N", "B", "N", "N", "N", "B", "N", "B", "B", "B", "B", "N", "N", "N", "B", "B", "N", "N", "B", "N", "B", "B", "B", "N", "N", "Ir", "Mo", "Ir", "Ir", "Mo", "Mo", "Ir", "Mo", "Ir", "Mo", "Mo", "Mo", "Ir", "Mo", "Ir", "Ir", "Mo", "Mo", "Mo", "Mo", "Ir", "Ir", "Ir", "Ir", "Mo", "Mo", "Mo", "Mo", "Ir", "Ir", "Ir", "Ir", "Mo", "Mo", "Mo", "Mo", "Ir", "Ir", "Ir", "Ir", "Mo", "Mo", "Mo", "Mo", "Ir", "Ir", "Ir", "Ir"], "cartesian_positions_angstrom": [[4.204, 4.795, -13.714], [4.17, 7.508, -13.681], [1.614, 8.848, -13.678], [4.254, 10.223, -13.7], [1.627, 6.167, -13.638], [1.584, 0.747, -13.65], [4.209, 2.088, -13.655], [1.604, 3.446, -13.63], [5.021, 6.152, -11.613], [2.496, 10.208, -11.643], [5.027, 8.887, -11.586], [5.054, 3.448, -11.584], [2.483, 2.09, -11.465], [2.35, 4.802, -11.529], [5.044, 0.636, -11.536], [2.503, 7.523, -11.344], [5.109, 2.698, -9.526], [5.107, 9.872, -9.614], [1.306, 5.491, -9.545], [3.825, 5.511, -9.504], [1.32, 9.066, -9.52], [2.56, 6.366, -9.507], [3.787, 9.081, -9.496], [2.548, 9.91, -9.514], [0.003, 6.282, -9.515], [2.555, 2.651, -9.448], [3.826, 1.896, -9.472], [1.284, 1.896, -9.469], [3.826, 4.522, -8.314], [1.283, 4.522, -8.313], [2.551, 3.654, -8.307], [5.11, 3.642, -8.308], [3.833, 8.124, -8.297], [5.109, 10.826, -8.325], [0.002, 7.237, -8.315], [3.84, 0.874, -8.321], [1.267, 0.875, -8.319], [2.551, 0.008, -8.318], [1.275, 8.123, -8.298], [2.554, 7.252, -8.276], [5.109, 2.717, -7.022], [1.277, 5.43, -7.02], [2.554, 2.711, -7.022], [3.834, 5.431, -7.015], [2.556, 6.33, -7.009], [5.11, 6.329, -7.019], [1.273, 1.811, -7.018], [3.834, 1.812, -7.02], [5.108, 9.931, -7.03], [2.554, 9.935, -7.018], [3.832, 9.035, -7.017], [1.275, 9.035, -7.019], [5.112, 3.617, -5.746], [1.279, 4.518, -5.746], [3.834, 4.518, -5.746], [2.554, -0.002, -5.749], [2.556, 3.615, -5.746], [5.11, 0.0, -5.752], [3.833, 0.902, -5.751], [5.11, 7.227, -5.744], [2.554, 7.226, -5.738], [1.276, 0.902, -5.749], [1.277, 8.13, -5.744], [3.832, 8.13, -5.743], [3.833, 1.807, -4.47], [1.278, 9.033, -4.47], [3.832, 5.42, -4.467], [5.11, 2.711, -4.471], [1.278, 5.421, -4.468], [2.556, 6.322, -4.465], [-0.0, 6.322, -4.468], [1.277, 1.808, -4.469], [3.833, 9.034, -4.469], [2.556, 9.937, -4.469], [5.111, 9.937, -4.472], [2.556, 2.71, -4.471], [3.832, 4.517, -3.194], [3.832, 8.13, -3.194], [3.832, 0.903, -3.194], [1.278, 4.517, -3.194], [1.278, 8.13, -3.194], [1.278, 0.903, -3.194], [0.0, 7.227, -3.194], [0.0, 0.0, -3.194], [0.0, 3.613, -3.194], [2.555, 7.227, -3.194], [2.555, 0.0, -3.194], [2.555, 3.613, -3.194], [0.0, 6.323, -1.916], [0.0, 9.936, -1.916], [0.0, 2.71, -1.916], [2.555, 6.323, -1.916], [2.555, 9.936, -1.916], [2.555, 2.71, -1.916], [1.278, 9.033, -1.916], [1.278, 1.807, -1.916], [1.278, 5.42, -1.916], [3.832, 9.033, -1.916], [3.832, 1.807, -1.916], [3.832, 5.42, -1.916], [1.278, 8.13, -0.639], [1.278, 0.903, -0.639], [1.278, 4.517, -0.639], [3.832, 8.13, -0.639], [3.832, 0.903, -0.639], [3.832, 4.517, -0.639], [2.555, 0.0, -0.639], [2.555, 3.613, -0.639], [2.555, 7.227, -0.639], [5.11, 0.0, -0.639], [5.11, 3.613, -0.639], [5.11, 7.227, -0.639], [2.555, 9.936, 0.639], [2.555, 2.71, 0.639], [2.555, 6.323, 0.639], [0.0, 9.936, 0.639], [0.0, 2.71, 0.639], [0.0, 6.323, 0.639], [3.832, 1.807, 0.639], [3.832, 5.42, 0.639], [3.832, 9.033, 0.639], [1.278, 1.807, 0.639], [1.278, 5.42, 0.639], [1.278, 9.033, 0.639], [3.832, 0.903, 1.916], [3.832, 4.517, 1.916], [3.832, 8.13, 1.916], [1.278, 0.903, 1.916], [1.278, 4.517, 1.916], [1.278, 8.13, 1.916], [0.0, 3.613, 1.916], [0.0, 7.227, 1.916], [0.0, 0.0, 1.916], [2.555, 3.613, 1.916], [2.555, 7.227, 1.916], [2.555, 0.0, 1.916], [0.0, 2.71, 3.194], [0.0, 6.323, 3.194], [0.0, 9.936, 3.194], [2.555, 2.71, 3.194], [2.555, 6.323, 3.194], [2.555, 9.936, 3.194], [1.278, 5.42, 3.194], [1.278, 9.033, 3.194], [1.278, 1.807, 3.194], [3.832, 5.42, 3.194], [3.832, 9.033, 3.194], [3.832, 1.807, 3.194], [3.831, 4.52, 4.473], [1.278, 0.902, 4.466], [2.558, 7.228, 4.469], [2.555, 3.614, 4.469], [1.276, 4.516, 4.467], [0.004, 7.227, 4.47], [3.833, 0.902, 4.468], [-0.003, 3.614, 4.469], [3.836, 8.129, 4.47], [0.0, -0.001, 4.469], [2.556, -0.001, 4.469], [1.281, 8.13, 4.47], [2.557, 2.71, 5.742], [2.559, 6.323, 5.748], [0.001, 6.322, 5.748], [0.003, 2.709, 5.741], [1.28, 1.806, 5.738], [1.28, 5.418, 5.748], [3.834, 1.806, 5.744], [3.835, 5.419, 5.756], [-0.0, 9.934, 5.749], [3.83, 9.036, 5.745], [2.552, 9.936, 5.749], [1.277, 9.03, 5.749], [2.556, 3.615, 7.018], [5.11, 3.616, 7.016], [1.278, 4.516, 7.015], [2.56, 7.228, 7.019], [5.107, 7.229, 7.019], [3.833, 0.906, 7.018], [3.833, 4.512, 7.032], [-0.001, 0.009, 7.018], [1.278, 0.906, 7.01], [2.557, 0.008, 7.022], [1.278, 8.127, 7.025], [3.833, 8.136, 7.025], [1.277, 1.834, 8.273], [2.555, 2.704, 8.293], [-0.002, 2.707, 8.295], [-0.006, 6.295, 8.318], [1.281, 5.428, 8.311], [2.565, 6.296, 8.318], [3.833, 5.404, 8.33], [3.829, 1.82, 8.312], [1.281, 9.069, 8.312], [3.831, 9.057, 8.311], [2.55, 9.938, 8.319], [0.005, 9.938, 8.321], [1.28, 8.065, 9.453], [2.546, 7.311, 9.468], [0.013, 7.311, 9.465], [3.83, 0.87, 9.512], [1.283, 4.502, 9.508], [0.048, 3.66, 9.502], [1.274, 0.948, 9.511], [2.503, 3.637, 9.53], [0.004, 0.093, 9.512], [2.533, 0.078, 9.544], [3.834, 4.45, 9.605], [3.836, 8.103, 9.547], [1.356, 2.197, 11.314], [3.902, 6.187, 11.514], [1.474, 10.316, 11.532], [1.352, 7.61, 11.498], [3.88, 8.966, 11.579], [3.907, 3.572, 11.598], [1.331, 4.875, 11.626], [3.923, 0.837, 11.615], [4.717, 7.614, 13.653], [2.225, 8.97, 13.634], [2.248, 6.258, 13.647], [2.213, 0.859, 13.631], [4.699, 4.91, 13.695], [2.211, 3.533, 13.674], [4.78, 2.193, 13.682], [4.726, 10.318, 13.712], [3.91, 6.255, 15.906], [3.914, 8.959, 15.911], [3.913, 0.85, 15.896], [3.912, 3.555, 15.902], [1.39, 4.904, 15.843], [1.392, 7.611, 15.834], [1.43, 10.326, 15.837], [1.404, 2.197, 15.856], [2.226, 6.268, 18.017], [2.227, 8.972, 18.003], [2.24, 0.838, 18.007], [2.236, 3.558, 18.021], [4.734, 4.905, 18.051], [4.754, 7.614, 18.059], [4.758, 10.328, 18.041], [4.748, 2.197, 18.063], [3.947, 6.264, 20.266], [3.944, 8.97, 20.258], [3.95, 0.847, 20.26], [3.955, 3.553, 20.269], [1.426, 4.907, 20.218], [1.428, 7.618, 20.234], [1.437, 10.326, 20.211], [1.445, 2.197, 20.225], [2.268, 6.253, 22.375], [2.271, 8.98, 22.38], [2.271, 0.846, 22.366], [2.268, 3.548, 22.368], [4.788, 4.906, 22.438], [4.744, 7.62, 22.434], [4.78, 10.328, 22.42], [4.794, 2.196, 22.437]]}}, {"contact_face": "(111)", "contact_strains_percent": [1.7, -2.6], "area_angstrom2": 55.4, "formula": "B96Ir28Mo28N96", "electron_barrier_eV": 3.05, "hole_barrier_eV": 2.73, "interface_energy_J_per_m2": 4.27, "rough_electron_barriers_at_the_semiconductors_upper_and_lower_faces_from_the_field_in_its_middle_eV": [3.13, 2.98], "k_mesh": [6, 4, 1], "largest_force_eV_per_angstrom": 0.217, "relaxation_settled": true, "thickest_mixed_layer_angstrom": 0.0, "contact_atoms": 56, "contact_atoms_over_3.6_angstrom_from_the_semiconductors": 40, "structure_from_the_learned_potential": {"lattice_angstrom": [[-5.11, 0.0, 0.0], [-2.555, -10.84, 0.0], [2.713, 5.279, 35.72]], "species": ["Ir", "Mo", "Mo", "Ir", "Ir", "Mo", "Ir", "Mo", "Ir", "Mo", "Mo", "Ir", "Ir", "Ir", "Mo", "Mo", "B", "N", "N", "N", "N", "B", "N", "N", "B", "B", "B", "B", "N", "N", "B", "B", "B", "N", "B", "B", "N", "N", "B", "N", "B", "N", "N", "N", "B", "N", "N", "N", "B", "B", "B", "B", "N", "B", "B", "N", "B", "B", "N", "B", "B", "N", "N", "N", "B", "B", "B", "N", "N", "N", "N", "B", "B", "N", "N", "B", "N", "N", "N", "N", "N", "N", "B", "B", "B", "B", "B", "B", "N", "N", "N", "N", "N", "N", "B", "B", "B", "B", "B", "B", "N", "N", "N", "N", "N", "N", "B", "B", "B", "B", "B", "B", "N", "N", "N", "N", "N", "N", "B", "B", "B", "B", "B", "B", "N", "N", "N", "N", "N", "N", "B", "B", "B", "B", "B", "B", "N", "N", "N", "N", "N", "N", "B", "B", "B", "B", "B", "B", "N", "N", "N", "N", "B", "B", "B", "B", "N", "B", "B", "N", "N", "B", "N", "N", "N", "N", "N", "B", "B", "B", "B", "B", "N", "B", "B", "N", "B", "N", "B", "B", "B", "N", "N", "N", "B", "N", "N", "N", "B", "B", "B", "N", "N", "B", "B", "N", "B", "N", "B", "N", "B", "B", "N", "N", "N", "B", "B", "N", "Mo", "Ir", "Ir", "Mo", "Mo", "Ir", "Mo", "Ir", "Mo", "Mo", "Ir", "Ir", "Mo", "Mo", "Ir", "Ir", "Mo", "Mo", "Ir", "Ir", "Ir", "Ir", "Mo", "Mo", "Mo", "Mo", "Ir", "Ir", "Ir", "Ir", "Mo", "Mo", "Mo", "Mo", "Ir", "Ir", "Ir", "Ir", "Mo", "Mo"], "cartesian_positions_angstrom": [[-5.227, -7.794, -13.832], [-4.54, -10.538, -13.84], [-5.926, -5.116, -13.772], [-1.392, -2.393, -13.688], [-7.072, -9.846, -13.477], [-2.669, -7.091, -13.492], [-3.386, -4.393, -13.431], [-3.969, -1.724, -13.422], [-3.82, -8.95, -11.812], [-4.62, -6.198, -11.777], [-0.468, -0.75, -11.655], [-5.22, -3.546, -11.533], [-3.07, -0.005, -11.442], [-2.053, -5.505, -11.41], [-6.424, -8.164, -11.4], [-2.623, -2.649, -11.282], [-3.838, -8.941, -9.582], [-2.622, -0.999, -9.576], [-5.066, -4.521, -9.577], [-2.532, -4.489, -9.549], [-5.164, -0.962, -9.53], [-3.781, -5.322, -9.509], [-5.145, -8.142, -9.532], [-2.51, -8.199, -9.53], [-1.298, -1.789, -9.489], [-6.349, -5.329, -9.476], [-3.904, -1.788, -9.464], [-6.37, -8.995, -9.369], [-3.856, -9.963, -8.352], [-3.81, -6.331, -8.339], [-2.536, -7.219, -8.325], [-5.108, -7.2, -8.317], [-2.582, -10.85, -8.311], [-6.379, -6.319, -8.303], [-5.116, -10.858, -8.286], [-5.099, -3.618, -8.285], [-1.281, -2.738, -8.282], [-6.386, -10.002, -8.282], [-2.549, -3.597, -8.276], [-3.843, -2.737, -8.27], [-3.843, -9.037, -7.03], [-5.116, -8.133, -7.028], [-2.563, -8.133, -7.026], [-5.111, -4.537, -7.02], [-3.825, -5.432, -7.014], [-2.555, -0.921, -7.017], [-2.554, -4.526, -7.021], [-5.121, -0.915, -7.015], [-1.278, -5.434, -7.007], [-6.398, -9.039, -6.995], [-1.276, -1.817, -6.994], [-3.841, -1.812, -6.993], [-3.838, -9.938, -5.755], [-2.559, -7.233, -5.735], [-5.115, -7.229, -5.74], [-3.835, -6.33, -5.747], [-5.112, -10.838, -5.738], [-5.108, -3.624, -5.732], [-6.395, -6.329, -5.746], [-2.561, -10.84, -5.742], [-2.558, -3.624, -5.732], [-6.391, -9.94, -5.74], [-3.836, -2.72, -5.739], [-1.279, -2.73, -5.745], [-3.833, -9.035, -4.463], [-1.274, -5.427, -4.46], [-3.833, -5.424, -4.458], [-2.556, -0.904, -4.472], [-5.112, -8.133, -4.47], [-2.558, -8.133, -4.466], [-5.11, -4.52, -4.466], [-3.834, -1.813, -4.459], [-1.277, -1.816, -4.465], [-2.554, -4.522, -4.465], [-5.112, -0.903, -4.471], [-6.391, -9.036, -4.458], [-1.278, -2.71, -3.194], [-3.832, -9.936, -3.194], [-3.832, -2.71, -3.194], [-6.387, -9.936, -3.194], [-6.387, -6.323, -3.194], [-3.832, -6.323, -3.194], [0.0, 0.0, -3.194], [-2.555, -7.227, -3.194], [-2.555, 0.0, -3.194], [-5.11, -7.227, -3.194], [-5.11, -3.613, -3.194], [-2.555, -3.613, -3.194], [-5.11, -0.903, -1.916], [-2.555, -8.13, -1.916], [-2.555, -0.903, -1.916], [-5.11, -8.13, -1.916], [-5.11, -4.517, -1.916], [-2.555, -4.517, -1.916], [-6.387, -9.033, -1.916], [-1.278, -5.42, -1.916], [-3.832, -9.033, -1.916], [-3.832, -5.42, -1.916], [-3.832, -1.807, -1.916], [-1.278, -1.807, -1.916], [-6.387, -9.936, -0.639], [-6.387, -6.323, -0.639], [-3.832, -9.936, -0.639], [-3.832, -6.323, -0.639], [-3.832, -2.71, -0.639], [-1.278, -2.71, -0.639], [-5.11, -7.227, -0.639], [-5.11, -3.613, -0.639], [-2.555, -7.227, -0.639], [-2.555, -3.613, -0.639], [-2.555, 0.0, -0.639], [0.0, 0.0, -0.639], [-5.11, -8.13, 0.639], [-5.11, -4.517, 0.639], [-2.555, -8.13, 0.639], [-2.555, -4.517, 0.639], [-2.555, -0.903, 0.639], [-5.11, -0.903, 0.639], [-3.832, -5.42, 0.639], [-3.832, -1.807, 0.639], [-1.278, -5.42, 0.639], [-1.278, -1.807, 0.639], [-3.832, -9.033, 0.639], [-6.387, -9.033, 0.639], [-3.832, -6.323, 1.916], [-3.832, -2.71, 1.916], [-6.387, -6.323, 1.916], [-1.278, -2.71, 1.916], [-3.832, -9.936, 1.916], [-6.387, -9.936, 1.916], [-2.555, -3.613, 1.916], [-2.555, 0.0, 1.916], [-5.11, -3.613, 1.916], [0.0, 0.0, 1.916], [-2.555, -7.227, 1.916], [-5.11, -7.227, 1.916], [-2.555, -4.517, 3.194], [-2.555, -0.903, 3.194], [-5.11, -4.517, 3.194], [-5.11, -0.903, 3.194], [-2.555, -8.13, 3.194], [-5.11, -8.13, 3.194], [-1.278, -1.807, 3.194], [-3.832, -9.033, 3.194], [-3.832, -1.807, 3.194], [-6.387, -9.033, 3.194], [-1.278, -5.42, 3.194], [-3.832, -5.42, 3.194], [-3.829, -2.713, 4.469], [-1.277, -2.711, 4.468], [-6.386, -6.326, 4.46], [-6.385, -9.936, 4.464], [-2.555, -7.229, 4.46], [-2.549, -10.842, 4.462], [-5.108, -3.617, 4.462], [-2.551, -3.622, 4.464], [-3.83, -6.321, 4.468], [-5.104, -7.227, 4.465], [-5.108, -10.843, 4.464], [-3.829, -9.94, 4.467], [-2.553, -8.139, 5.735], [-1.269, -5.424, 5.726], [-5.103, -4.527, 5.739], [-2.546, -0.915, 5.747], [-2.548, -4.528, 5.743], [-5.103, -0.913, 5.742], [-5.101, -8.139, 5.744], [-3.824, -1.812, 5.737], [-1.268, -1.817, 5.741], [-6.38, -9.036, 5.734], [-3.826, -5.421, 5.742], [-3.826, -9.037, 5.735], [-6.384, -6.332, 6.99], [-2.55, -7.233, 6.99], [-2.549, -3.618, 6.998], [-3.824, -2.72, 7.008], [-5.096, -10.84, 7.005], [-1.272, -2.72, 7.018], [-5.101, -3.623, 7.008], [-2.546, -10.838, 7.009], [-5.111, -7.232, 7.008], [-6.374, -9.944, 7.014], [-3.829, -9.938, 7.017], [-3.831, -6.338, 7.031], [-1.276, -5.418, 8.267], [-2.551, -4.548, 8.284], [-2.55, -8.156, 8.258], [-5.093, -0.92, 8.301], [-3.819, -1.804, 8.295], [-6.384, -9.023, 8.281], [-1.248, -1.813, 8.304], [-2.544, -0.925, 8.31], [-5.098, -4.557, 8.304], [-3.833, -5.435, 8.324], [-3.838, -9.003, 8.3], [-5.127, -8.122, 8.313], [-5.094, -10.747, 9.456], [-3.795, -2.783, 9.465], [-2.504, -3.544, 9.462], [-6.43, -6.296, 9.49], [-2.515, -7.232, 9.488], [-2.559, -10.787, 9.503], [-3.825, -9.973, 9.496], [-6.391, -9.953, 9.537], [-1.217, -2.735, 9.53], [-5.178, -7.128, 9.526], [-5.083, -3.593, 9.527], [-3.805, -6.403, 9.61], [-2.399, -5.499, 11.294], [-6.864, -8.25, 11.293], [-3.171, -2.755, 11.449], [-3.756, -0.118, 11.48], [-0.647, -2.031, 11.601], [-3.718, -10.136, 11.619], [-4.258, -7.456, 11.666], [-5.001, -4.679, 11.668], [-6.187, -6.558, 13.34], [-2.317, -1.123, 13.432], [-1.767, -3.831, 13.422], [-5.477, -9.242, 13.434], [-4.337, -3.118, 13.749], [-2.931, -8.553, 13.729], [-3.624, -5.873, 13.734], [-4.918, -0.417, 13.773], [-4.781, -7.577, 15.554], [-0.97, -2.16, 15.577], [-5.429, -4.863, 15.553], [-4.147, -10.259, 15.587], [-2.218, -6.878, 15.86], [-3.513, -1.458, 15.878], [-2.87, -4.157, 15.886], [-6.69, -9.572, 15.904], [-3.394, -8.602, 17.673], [-4.666, -3.192, 17.654], [-4.026, -5.891, 17.685], [-0.208, -0.46, 17.689], [-5.944, -7.912, 17.999], [-2.109, -2.499, 17.997], [-1.47, -5.2, 18.012], [-5.312, -10.603, 18.012], [-7.135, -9.63, 19.794], [-3.26, -4.232, 19.772], [-2.627, -6.935, 19.83], [-3.926, -1.498, 19.793], [-4.573, -8.941, 20.132], [-5.811, -3.538, 20.101], [-5.171, -6.239, 20.118], [-1.359, -0.786, 20.111]]}, "structure_relaxed_in_r2scan": {"lattice_angstrom": [[-5.11, 0.0, 0.0], [-2.555, -10.84, 0.0], [2.834, 5.179, 35.699]], "species": ["Ir", "Mo", "Mo", "Ir", "Ir", "Mo", "Ir", "Mo", "Ir", "Mo", "Mo", "Ir", "Ir", "Ir", "Mo", "Mo", "B", "N", "N", "N", "N", "B", "N", "N", "B", "B", "B", "B", "N", "N", "B", "B", "B", "N", "B", "B", "N", "N", "B", "N", "B", "N", "N", "N", "B", "N", "N", "N", "B", "B", "B", "B", "N", "B", "B", "N", "B", "B", "N", "B", "B", "N", "N", "N", "B", "B", "B", "N", "N", "N", "N", "B", "B", "N", "N", "B", "N", "N", "N", "N", "N", "N", "B", "B", "B", "B", "B", "B", "N", "N", "N", "N", "N", "N", "B", "B", "B", "B", "B", "B", "N", "N", "N", "N", "N", "N", "B", "B", "B", "B", "B", "B", "N", "N", "N", "N", "N", "N", "B", "B", "B", "B", "B", "B", "N", "N", "N", "N", "N", "N", "B", "B", "B", "B", "B", "B", "N", "N", "N", "N", "N", "N", "B", "B", "B", "B", "B", "B", "N", "N", "N", "N", "B", "B", "B", "B", "N", "B", "B", "N", "N", "B", "N", "N", "N", "N", "N", "B", "B", "B", "B", "B", "N", "B", "B", "N", "B", "N", "B", "B", "B", "N", "N", "N", "B", "N", "N", "N", "B", "B", "B", "N", "N", "B", "B", "N", "B", "N", "B", "N", "B", "B", "N", "N", "N", "B", "B", "N", "Mo", "Ir", "Ir", "Mo", "Mo", "Ir", "Mo", "Ir", "Mo", "Mo", "Ir", "Ir", "Mo", "Mo", "Ir", "Ir", "Mo", "Mo", "Ir", "Ir", "Ir", "Ir", "Mo", "Mo", "Mo", "Mo", "Ir", "Ir", "Ir", "Ir", "Mo", "Mo", "Mo", "Mo", "Ir", "Ir", "Ir", "Ir", "Mo", "Mo"], "cartesian_positions_angstrom": [[-5.288, -7.728, -13.832], [-4.559, -10.498, -13.802], [-5.944, -5.073, -13.789], [-1.439, -2.327, -13.687], [-7.101, -9.796, -13.489], [-2.737, -7.032, -13.484], [-3.426, -4.343, -13.449], [-3.998, -1.684, -13.396], [-3.848, -8.865, -11.846], [-4.617, -6.1, -11.774], [-0.433, -0.648, -11.666], [-5.217, -3.451, -11.532], [-3.096, 0.074, -11.402], [-2.021, -5.428, -11.464], [-6.428, -8.118, -11.418], [-2.629, -2.609, -11.312], [-3.844, -8.933, -9.584], [-2.622, -0.996, -9.59], [-5.069, -4.522, -9.589], [-2.541, -4.459, -9.542], [-5.171, -0.932, -9.534], [-3.768, -5.294, -9.496], [-5.142, -8.131, -9.506], [-2.507, -8.202, -9.525], [-1.285, -1.766, -9.497], [-6.365, -5.316, -9.498], [-3.925, -1.759, -9.484], [-6.363, -9.019, -9.409], [-3.856, -9.958, -8.35], [-3.809, -6.316, -8.334], [-2.53, -7.215, -8.344], [-5.11, -7.192, -8.323], [-2.587, -10.836, -8.317], [-6.377, -6.302, -8.31], [-5.119, -10.853, -8.294], [-5.101, -3.606, -8.302], [-1.277, -2.719, -8.291], [-6.39, -9.997, -8.282], [-2.55, -3.577, -8.286], [-3.85, -2.716, -8.286], [-3.843, -9.029, -7.044], [-5.116, -8.126, -7.026], [-2.556, -8.134, -7.034], [-5.107, -4.516, -7.026], [-3.825, -5.414, -7.022], [-2.557, -0.916, -7.023], [-2.557, -4.508, -7.019], [-5.12, -0.905, -7.017], [-1.277, -5.411, -7.019], [-6.393, -9.041, -7.006], [-1.276, -1.806, -7.003], [-3.845, -1.805, -7.006], [-3.839, -9.936, -5.756], [-2.555, -7.23, -5.758], [-5.111, -7.233, -5.751], [-3.834, -6.328, -5.754], [-5.113, -10.841, -5.744], [-5.111, -3.613, -5.744], [-6.386, -6.327, -5.752], [-2.564, -10.841, -5.746], [-2.555, -3.613, -5.74], [-6.392, -9.942, -5.739], [-3.835, -2.712, -5.739], [-1.278, -2.711, -5.736], [-3.836, -9.034, -4.473], [-1.277, -5.424, -4.471], [-3.833, -5.421, -4.47], [-2.556, -0.904, -4.468], [-5.112, -8.129, -4.469], [-2.557, -8.129, -4.476], [-5.112, -4.518, -4.475], [-3.834, -1.805, -4.466], [-1.278, -1.803, -4.462], [-2.554, -4.519, -4.47], [-5.111, -0.904, -4.465], [-6.389, -9.035, -4.468], [-1.278, -2.71, -3.194], [-3.832, -9.936, -3.194], [-3.832, -2.71, -3.194], [-6.387, -9.936, -3.194], [-6.387, -6.323, -3.194], [-3.832, -6.323, -3.194], [0.0, 0.0, -3.194], [-2.555, -7.227, -3.194], [-2.555, 0.0, -3.194], [-5.11, -7.227, -3.194], [-5.11, -3.613, -3.194], [-2.555, -3.613, -3.194], [-5.11, -0.903, -1.916], [-2.555, -8.13, -1.916], [-2.555, -0.903, -1.916], [-5.11, -8.13, -1.916], [-5.11, -4.517, -1.916], [-2.555, -4.517, -1.916], [-6.387, -9.033, -1.916], [-1.278, -5.42, -1.916], [-3.832, -9.033, -1.916], [-3.832, -5.42, -1.916], [-3.832, -1.807, -1.916], [-1.278, -1.807, -1.916], [-6.387, -9.936, -0.639], [-6.387, -6.323, -0.639], [-3.832, -9.936, -0.639], [-3.832, -6.323, -0.639], [-3.832, -2.71, -0.639], [-1.278, -2.71, -0.639], [-5.11, -7.227, -0.639], [-5.11, -3.613, -0.639], [-2.555, -7.227, -0.639], [-2.555, -3.613, -0.639], [-2.555, 0.0, -0.639], [0.0, 0.0, -0.639], [-5.11, -8.13, 0.639], [-5.11, -4.517, 0.639], [-2.555, -8.13, 0.639], [-2.555, -4.517, 0.639], [-2.555, -0.903, 0.639], [-5.11, -0.903, 0.639], [-3.832, -5.42, 0.639], [-3.832, -1.807, 0.639], [-1.278, -5.42, 0.639], [-1.278, -1.807, 0.639], [-3.832, -9.033, 0.639], [-6.387, -9.033, 0.639], [-3.832, -6.323, 1.916], [-3.832, -2.71, 1.916], [-6.387, -6.323, 1.916], [-1.278, -2.71, 1.916], [-3.832, -9.936, 1.916], [-6.387, -9.936, 1.916], [-2.555, -3.613, 1.916], [-2.555, 0.0, 1.916], [-5.11, -3.613, 1.916], [0.0, 0.0, 1.916], [-2.555, -7.227, 1.916], [-5.11, -7.227, 1.916], [-2.555, -4.517, 3.194], [-2.555, -0.903, 3.194], [-5.11, -4.517, 3.194], [-5.11, -0.903, 3.194], [-2.555, -8.13, 3.194], [-5.11, -8.13, 3.194], [-1.278, -1.807, 3.194], [-3.832, -9.033, 3.194], [-3.832, -1.807, 3.194], [-6.387, -9.033, 3.194], [-1.278, -5.42, 3.194], [-3.832, -5.42, 3.194], [-3.833, -2.708, 4.471], [-1.275, -2.712, 4.472], [-6.388, -6.324, 4.465], [-6.385, -9.938, 4.472], [-2.556, -7.229, 4.469], [-2.555, -10.841, 4.47], [-5.107, -3.614, 4.472], [-2.556, -3.612, 4.47], [-3.834, -6.323, 4.473], [-5.111, -7.227, 4.469], [-5.109, -10.845, 4.47], [-3.834, -9.939, 4.468], [-2.553, -8.134, 5.742], [-1.279, -5.417, 5.74], [-5.107, -4.516, 5.753], [-2.55, -0.904, 5.752], [-2.558, -4.513, 5.75], [-5.11, -0.899, 5.753], [-5.112, -8.129, 5.747], [-3.831, -1.804, 5.749], [-1.273, -1.811, 5.751], [-6.385, -9.03, 5.742], [-3.833, -5.419, 5.754], [-3.834, -9.029, 5.742], [-6.388, -6.321, 7.001], [-2.551, -7.228, 7.013], [-2.553, -3.606, 7.024], [-3.822, -2.703, 7.023], [-5.097, -10.836, 7.014], [-1.266, -2.714, 7.026], [-5.095, -3.612, 7.034], [-2.551, -10.83, 7.022], [-5.116, -7.218, 7.021], [-6.378, -9.937, 7.018], [-3.833, -9.926, 7.023], [-3.83, -6.333, 7.033], [-1.286, -5.408, 8.286], [-2.551, -4.539, 8.299], [-2.546, -8.154, 8.28], [-5.095, -0.902, 8.314], [-3.815, -1.786, 8.32], [-6.38, -9.023, 8.289], [-1.243, -1.804, 8.32], [-2.536, -0.908, 8.314], [-5.097, -4.556, 8.308], [-3.833, -5.436, 8.333], [-3.832, -8.988, 8.31], [-5.127, -8.119, 8.319], [-5.068, -10.738, 9.448], [-3.795, -2.767, 9.481], [-2.504, -3.543, 9.486], [-6.442, -6.29, 9.496], [-2.526, -7.238, 9.523], [-2.574, -10.757, 9.491], [-3.828, -9.954, 9.508], [-6.382, -9.96, 9.571], [-1.209, -2.734, 9.52], [-5.21, -7.151, 9.563], [-5.079, -3.598, 9.546], [-3.828, -6.411, 9.618], [-2.419, -5.504, 11.306], [-6.816, -8.32, 11.294], [-3.212, -2.799, 11.482], [-3.689, -0.189, 11.49], [-0.753, -2.178, 11.632], [-3.654, -10.23, 11.624], [-4.211, -7.552, 11.657], [-4.983, -4.763, 11.674], [-6.116, -6.62, 13.354], [-2.288, -1.154, 13.452], [-1.707, -3.892, 13.429], [-5.439, -9.29, 13.418], [-4.292, -3.171, 13.778], [-2.907, -8.583, 13.768], [-3.551, -5.925, 13.72], [-4.866, -0.491, 13.754], [-4.71, -7.626, 15.559], [-0.908, -2.204, 15.584], [-5.373, -4.906, 15.551], [-4.096, -10.3, 15.575], [-2.151, -6.928, 15.851], [-3.451, -1.514, 15.883], [-2.823, -4.212, 15.9], [-6.644, -9.626, 15.89], [-3.321, -8.652, 17.666], [-4.594, -3.237, 17.64], [-3.966, -5.934, 17.675], [-0.147, -0.496, 17.676], [-5.875, -7.966, 17.986], [-2.04, -2.55, 17.996], [-1.417, -5.253, 18.02], [-5.253, -10.647, 18.006], [-7.053, -9.674, 19.787], [-3.178, -4.269, 19.748], [-2.56, -6.965, 19.822], [-3.87, -1.539, 19.782], [-4.49, -8.985, 20.113], [-5.738, -3.595, 20.096], [-5.121, -6.288, 20.11], [-1.301, -0.834, 20.095]]}}], "run_times": ["structure search with the learned potential PET-MAD, 5 runs (164 to 256 atoms): 919 to 1,500 s each on 16 vCPUs (AMD EPYC).", "r²SCAN relaxation in our DFT code, 2 runs (248 to 256 atoms): 834 to 1,298 s each on 16 vCPUs (AMD EPYC).", "r²SCAN single point in our DFT code (256 atoms): 2,948 s on 16 vCPUs (AMD EPYC).", "r²SCAN single point in our DFT code (248 atoms): 281 s on 16 vCPUs (AMD EPYC)."]}